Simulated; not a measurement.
{"formula": "Nd2NiMnO6", "space_group": "P2_1/c", "property": "electric field gradients and quadrupole couplings", "method": {"name": "r²SCAN+U (U = 2.4 eV on Ni and 1.7 eV on Mn)", "program": "our DFT code", "known_error": "In our tests on 74 crystals, none a known magnet or with a U, 83 quadrupole couplings lay typically 10% from the measured ones, but small ones can be far off, and in four salts with nearly degenerate d orbitals Fe's Mössbauer splittings were mostly 1.6 to 3 times too large."}, "notes": ["The gradients are for atoms at rest. Vzz is the tensor's principal value of largest size. A coupling is the size of eQVzz/h, for the isotope's tabulated quadrupole moment Q (Stone, IAEA, INDC(NDS)-0833, 2021). A site's number counts its element's sites in the structure's order.", "The gradient at Ni is less sure than the known error says. In our repeats of gradients over 0.3 × 10²¹ V/m² that passed our other checks, our DFT code's and VASP's sizes differed by over a quarter at 17 of 48 sites of Ni and 12 of 44 of Ir, against 4% of all others.", "The gradients are those of the magnetic state, whose order, uneven filling of the orbitals or slight distortion can give a site a gradient or an asymmetry that the structure's symmetry forbids. Where it makes a site's atoms differ, the largest is given. An NQR line leaves out the hyperfine field of that order, which would split it.", "Any hyperfine field from the 4f moments of Nd is left out.", "The remaining notes are on the crystal's structure and ground state.", "Nd is calculated as trivalent, with its 4f electrons held in the core, so their moment and levels are left out. Its PAW file is pslibrary's, regenerated with an added f projector that was set by agreement with VASP.", "In our tests on oxides, the gap in r²SCAN with a U missed measured ones by 0.5 eV on average, and was about as often too wide as too narrow.", "r²SCAN+U can choose the wrong magnetic order, or give one to a crystal that really has none."], "caution": "Some of these results are doubtful; see the notes after them.", "values": {"sites": {"Nd": {"Vzz_1e21_V_per_m2": null}, "Ni": {"Vzz_1e21_V_per_m2": -0.39, "asymmetry": 0.89, "isotope": "61Ni", "quadrupole_coupling_size_MHz": 1.53, "highest_NQR_line_MHz": 0.858}, "Mn": {"Vzz_1e21_V_per_m2": 0.43, "asymmetry": 0.67, "Vzz_axis": "towards a neighbouring O", "isotope": "55Mn", "quadrupole_coupling_size_MHz": 3.43, "highest_NQR_line_MHz": 0.959}, "O1": {"Vzz_1e21_V_per_m2": 7.27, "asymmetry": 0.22, "isotope": "17O", "quadrupole_coupling_size_MHz": 4.5, "highest_NQR_line_MHz": 1.34}, "O2": {"Vzz_1e21_V_per_m2": 7.46, "asymmetry": 0.22, "isotope": "17O", "quadrupole_coupling_size_MHz": 4.62, "highest_NQR_line_MHz": 1.37}, "O3": {"Vzz_1e21_V_per_m2": 7.4, "asymmetry": 0.1, "isotope": "17O", "quadrupole_coupling_size_MHz": 4.58, "highest_NQR_line_MHz": 1.37}}}, "structure": {"cell": {"a": 5.414, "b": 5.501, "c": 9.401, "beta": 125.2}, "sites": [["Nd", "4e", 0.2392, 0.0467, 0.7495], ["Ni", "2a", 0, 0, 0], ["Mn", "2d", 0.5, 0, 0.5], ["O", "4e", 0.1792, 0.2037, 0.4586], ["O", "4e", 0.2549, 0.7202, 0.457], ["O", "4e", 0.3373, 0.0168, 0.2586]], "relaxed_in": "r²SCAN+U (U = 2.4 eV on Ni and 1.7 eV on Mn)", "starting_structure": "a calculated one from the Materials Project"}, "ground_state": {"method": "r²SCAN+U", "program": "our DFT code", "energy_above_hull_meV_per_atom": 0, "magnetic_order_without_4f_moments": "ferromagnetic"}, "notes_on_the_results": {"notes": ["In 10²¹ V/m², Vzz comes out as −11.0 (asymmetry 0.36) at Nd. That isn't given as a value, since the 4f electrons are frozen as a round shell, which leaves out their own gradient.", "By Löwdin's projections, Mn's d orbitals hold 4.99 electrons, and dxy + dx²−y² − (dxz + dyz)/2 − dz² is 0.00, with z along the axis of Vzz. These counts move charge from anions to cations, so they compare only between sites with like neighbours, and to about 0.03 electron. A positive imbalance makes Vzz more positive, but uneven p orbitals, which aren't counted, often outweigh it.", "Where the asymmetry is near 1, Vzz's sign and axis say little."]}, "run_times": {"this_property": ["Our DFT code, r²SCAN+U single point with electric field gradients (20 atoms, 192 k-points, spin-polarised): 38 s on 16 vCPUs (AMD EPYC).", "Our DFT code, r²SCAN+U single point (20 atoms, 192 k-points, spin-polarised): 78 s on 16 vCPUs (AMD EPYC).", "Together these used 31 vCPU-minutes."]}}